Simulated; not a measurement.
{"property": "adsorption energy beyond DFT", "adsorbate": "HCl", "adsorbate_name": "hydrogen chloride", "adsorbate_formula": "HCl", "surface": "bare Cu(100)", "series": ["Adsorption of the hydrides of Si, P, S and Cl on bare Cu(100), changing the element", "Adsorption of the hydrogen halides on bare Cu(100), changing the halogen", "Adsorption of chlorinating gases on bare Cu(100), changing the gas", "Adsorption of HCl on bare Cu, changing the face"], "definition": "The energy of the slab with one adsorbate, less those of the relaxed clean slab and the free adsorbate, so that a negative one means binding. It has no zero-point, thermal or spin–orbit term.", "slab": "The slab was cut from the bulk crystal, with 4 atomic layers. The lowest 2 are held at the bulk's places. Its cell has 64 Cu, and one adsorbate on one side, which is 0.99 per nm².", "structures": "A value beyond DFT is from single points on r²SCAN+rVV10's lattice and structures, and not at its own minimum. The structure with the adsorbate is the lowest found in which it stays whole, from poses that learned potentials proposed. Its Cl is near enough to the surface's Cu for a long or partial bond.", "methods": {"RPA": "Exact exchange and the RPA's correlation on PBEsol's orbitals, with PAW, cutoffs of 570 eV for the orbitals and 200 eV for the response, and the DFT code's own corrections for that cutoff and for the mesh. It takes the whole slab, without spin, in a cell 22 Å high, with a shifted 2×2 mesh, and the free adsorbate in a box. The slab has Fermi–Dirac smearing of 0.1 eV.", "the functionals": "Plane-wave PAW DFT, with a dipole correction and Gaussian smearing of 0.2 eV, extrapolated to none. r²SCAN+rVV10 relaxed the slabs at a cutoff of 570 eV with a shifted 2×2 mesh, and their energies are single points with a shifted 4×4 mesh. rev-vdW-DF2 and vdW-DF2 each relaxed the lowest structure and its references again, with no search of its own (so a looser form may be lower in it) and with the slab scaled to its own lattice, at 510 eV (570 for vdW-DF2). The free adsorbate is in a box, at Γ with 0.01 eV of smearing. The DFT code's cutoffs are the middle of a smooth edge, and its single points have its search for lower electronic states. The slab's runs have no spin."}, "known_errors": {"beyond DFT": "This sort of face and adsorbate is unchecked against measurements. Against 16 measured energies of NH₃ and small organic molecules on Cu, Ag, Au and Pt, RPA erred by 0.12 eV (18%) on average, and missed our marks for changes between like cases; r²SCAN+rVV10 erred by 0.22 eV (31%) in the same cases. In tests of convergence alone, a finer mesh or a higher response cutoff moved the RPA by 0.01 eV (1%) on average.", "the functionals": "Against 16 measured energies of NH₃ and small organic molecules on Cu, Ag, Au and Pt, r²SCAN+rVV10 failed our check. It missed them by 0.22 eV on average (31% of their mean), always binding too strongly, and changes between like cases by 0.22 eV (42%). The other methods' errors in the energies were 11% in rev-vdW-DF2, 34% in vdW-DF2 and 55% in RPBE (4 cases). None of those adsorbates had Cl. Against the RPA on its own structures, on Cu, Ru, Mo and TiN, r²SCAN+rVV10 bound molecules more strongly by 0.42 eV on average (44%, in 38 cases), and atoms and radicals by 0.45 eV (12%, in 17). rev-vdW-DF2 did so by 21% and 13%. In 70 random cases, two searches that were at least as thorough as this one differed by over 0.05 eV in five (by up to 1.2 eV, or about 50%), and in a sixth only one of them found a minimum with the molecule whole. So a lower structure is missed in a few per cent or more. In 25 cases, 1.3 to 2 times the area moved the energy by 0.02 eV on average (1%), and 0.19 at most. On ten metallic faces two more held layers moved CO's and O's energies by 0.06 eV on average (2%), and by 0.13 at most."}, "notes": ["In r²SCAN+rVV10 the search also met a lower product of a reaction, so the whole adsorbate is at best metastable."], "adsorption_energy_eV": {"RPA": -0.07, "r²SCAN+rVV10": -0.3, "rev-vdW-DF2": -0.21, "vdW-DF2": -0.17}, "agreement": "All the methods agree on the sign.", "structure": {"about": "In Å, from the slab's nearest atom, with z along the outward normal.", "cell_ang": [[10.07, 0.0, 0.0], [0.0, 10.07, 0.0], [0.0, 0.0, 22.0]], "adsorbate": ["Cl 0.40 0.40 2.71", "H 1.23 1.23 2.15"], "nearest_atoms_of_the_slab": ["Cu 0.00 0.00 0.00", "Cu 0.01 2.55 -0.06", "Cu 2.55 0.01 -0.06", "Cu 2.52 2.52 -0.06", "Cu 1.26 1.26 -1.78", "Cu 0.01 -2.53 -0.06", "Cu -2.52 0.01 -0.06", "Cu -2.51 2.53 -0.06", "Cu 2.53 -2.51 -0.06", "Cu 0.01 5.04 -0.05"]}, "run_times": ["the RPA on PBEsol's orbitals, in the DFT code, 3 runs (2 to 66 atoms): 21 to 145 s each on one H200."]}